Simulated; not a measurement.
{"material": "amorphous SiO₂/largely crystalline HfO₂ with an oxide layer of 50% Lu and 50% V", "family": "dipole layers between amorphous silica and largely crystalline hafnia", "design": {"dopant": "V", "codopant": "Lu", "share": 50}, "added_cations_1e14_per_cm2": {"Lu": 3.63, "V": 3.63}, "method": "Learned potentials made this structure. NEP89 quenched the two films, and PET-MAD relaxed them, and then, with every mass set to 25 u, melted the middle of the stack at 5000 K, held it at 3200 K for 4.5 ps, cooled it to 1400 K in 9 ps and then to 100 K, and relaxed it. r²SCAN at 500 eV (PAW, Γ point, dipole correction) then relaxed it for up to 12 steps, towards 0.12 eV/Å. Atoms tagged 0 stayed where the potentials put them, and those tagged 2 moved as one body. The undoped stacks' and crystalline oxides' values were calculated beforehand in the DFT code, with the same PAW files. A threshold shift is the vacuum step of a blank, which is the same stack with a layer of HfO₂, less this stack's.", "check_against_measurements": "This method missed its check: for six elements, differences between mean shifts were 0.32 V off, where 0.25 was allowed and predicting no change gives 0.44. That supports a large change's direction, and not its size. The other quantities are unchecked. No measured shift was compared for Lu. No measured shift was compared for V.", "limits": "There is no silicon channel, gate metal or fixed charge, and the layer was put at the interface by hand. The potentials have no explicit long-range electrostatics. PET-MAD's energies favour large dipoles more than r²SCAN's do, so it probably exaggerates differences between layers. The slab's free faces can set its gap. The melt's height is fixed by an assumed volume for each oxide, which the added thickness mostly repeats.", "note": "This is one small glass. Its step scatters from glass to glass by 0.6 to 1.2 V, depending on the layer, so only the mean of many is a prediction. A state's shares are as the DFT code divides it among the atoms, and another division would give other shares.", "zero_of_the_shifts": "The blank only adds HfO₂ to HfO₂, which should shift nothing, yet its vacuum step lies 0.26 ± 0.05 V from that of the stack with no layer, for an unknown cause. So the zero of these shifts is unsure by about that much, and those from the blank were mostly more negative than the measured ones. This layer's mean shift is negative from the blank and positive from the stack with no layer, so the calculation doesn't show which way it moves a threshold.", "threshold_shift_of_all_cells_V": {"mean": -0.132, "standard_error": 0.076, "cells": 128, "mean_from_the_stack_with_no_layer": 0.132}, "r2SCAN": {"vacuum_step_hafnia_less_silica_eV": -2.005, "slab_gap_eV": 2.008, "highest_filled_state_shares": {"O": 0.9, "Si": 0.04, "Hf": 0.0, "Lu": 0.06, "V": 0.0}, "lowest_empty_state_shares": {"O": 0.24, "Si": 0.0, "Hf": 0.02, "Lu": 0.0, "V": 0.73}, "threshold_shift_V": 0.583, "largest_force_left_eV_per_angstrom": 0.101, "dopants": {"Lu": {"effective_coordination_number": 5.17, "oxygen_bond_angstrom": 2.188, "share_of_its_oxygens_on_Si": 0.39, "share_of_its_oxygens_on_Hf": 0.56}, "V": {"effective_coordination_number": 4.38, "oxygen_bond_angstrom": 1.752, "share_of_its_oxygens_on_Si": 0.18, "share_of_its_oxygens_on_Hf": 0.59}}, "Si_O_Si_bridges": 41, "oxygens_on_one_Si": 14, "O_O_bonds": 0}, "structure_from_the_learned_potentials": {"cell_angstrom": [10.5, 10.5, 30.0], "elements": "O O Si O O O O O O Si Si O Si Si Si O O O Si O O O Si O O O Si Si O O Si O O O Si O Si O O Si O O O O O Si O Si O Si Si O O Si Si Si O O O O O Si O O O O Si Si O O O O Hf Hf O Hf O O Hf O Hf O O Hf Hf O Hf O Hf O O O O O O Hf O O O O O Hf O Hf O O Hf Hf O O Hf O O O O O O O O O Hf O O O O Hf O O Hf Hf Hf O O Hf O Hf Hf O O O O O Hf O O Lu V O O Lu Lu V O O V O O O O O O Lu O O O O O V", "tags": "100001000111110101000100000111101001000111011101100111001001000100101010111212121111222121222211111122111121212122212122121122121111222222221122111111111111111111111111", "positions_angstrom": [[5.155, 4.621, 10.43], [2.27, 1.735, 8.673], [4.449, 5.534, 6.475], [8.019, 7.15, 5.483], [8.524, 3.012, 6.707], [8.124, 3.698, 11.164], [5.318, 6.712, 5.734], [0.569, 9.319, 8.923], [6.514, 10.289, 7.973], [2.945, 0.779, 9.846], [0.856, 7.878, 12.541], [5.86, 8.581, 10.018], [10.256, 2.636, 12.996], [0.757, 8.988, 17.436], [6.81, 8.898, 8.79], [8.707, 2.193, 13.223], [5.598, 1.404, 6.11], [8.332, 9.043, 9.414], [6.651, 0.181, 6.375], [6.735, 7.722, 7.68], [9.37, 0.597, 8.126], [10.38, 4.19, 13.534], [8.494, 4.187, 7.82], [1.124, 5.967, 8.598], [9.398, 8.479, 7.174], [2.342, 7.92, 7.452], [1.857, 1.486, 7.085], [9.626, 3.756, 10.489], [4.457, 1.208, 10.327], [0.987, 6.655, 13.672], [7.439, 2.779, 12.378], [7.057, 4.287, 8.52], [0.308, 5.338, 15.854], [2.818, 5.676, 6.381], [5.484, 4.293, 8.865], [0.79, 1.702, 13.736], [4.62, 2.615, 6.608], [8.17, 0.663, 5.938], [8.886, 5.684, 7.404], [5.565, 8.348, 11.579], [1.4, 7.89, 18.549], [4.575, 7.058, 11.645], [1.88, 10.378, 6.853], [1.952, 8.896, 13.127], [10.39, 5.184, 10.726], [1.211, 5.978, 10.222], [4.791, 5.529, 8.07], [10.397, 5.574, 14.312], [4.243, 1.724, 12.948], [1.972, 9.331, 8.086], [1.638, 6.504, 7.132], [2.088, 0.627, 11.17], [8.028, 8.854, 14.755], [4.112, 5.476, 11.387], [9.27, 1.555, 6.803], [6.573, 7.714, 6.061], [1.09, 7.406, 11.024], [0.367, 1.914, 6.526], [4.869, 4.063, 5.875], [5.036, 9.802, 12.139], [4.868, 2.918, 8.209], [9.285, 6.987, 6.521], [3.149, 9.836, 9.078], [3.938, 4.802, 12.83], [9.59, 3.572, 8.848], [6.321, 9.27, 5.588], [5.122, 0.956, 11.784], [9.541, 9.507, 8.43], [9.809, 8.454, 12.684], [3.066, 2.214, 6.288], [2.669, 5.422, 10.63], [0.346, 6.641, 6.13], [4.915, 4.221, 20.418], [6.654, 1.602, 19.28], [10.117, 0.394, 20.774], [3.128, 0.684, 22.98], [1.766, 2.267, 19.07], [8.378, 9.776, 22.501], [4.708, 9.303, 20.466], [6.627, 7.371, 24.515], [1.427, 3.924, 16.729], [1.711, 5.027, 18.534], [8.312, 2.709, 18.826], [10.082, 1.635, 18.844], [10.128, 5.932, 22.991], [3.124, 4.557, 24.465], [8.382, 3.267, 24.088], [10.071, 8.321, 20.529], [4.88, 8.518, 24.086], [6.557, 5.636, 20.899], [1.38, 7.048, 22.699], [4.877, 1.802, 22.695], [4.879, 7.05, 22.697], [3.126, 9.808, 24.448], [0.685, 10.272, 18.482], [8.331, 9.499, 20.402], [5.117, 1.984, 15.604], [6.53, 8.391, 20.718], [4.785, 7.987, 18.919], [2.816, 3.553, 15.437], [10.127, 7.37, 24.514], [3.128, 5.931, 22.992], [2.917, 8.286, 20.537], [1.502, 4.069, 20.393], [8.252, 0.188, 18.645], [10.226, 3.064, 20.338], [6.627, 5.934, 22.988], [4.582, 3.53, 14.217], [10.132, 2.117, 24.508], [6.641, 3.12, 20.641], [8.378, 8.521, 24.086], [6.519, 7.133, 17.045], [8.383, 4.526, 22.508], [1.382, 1.801, 22.689], [1.374, 9.773, 22.501], [6.903, 0.492, 20.902], [6.63, 9.813, 24.458], [4.965, 0.339, 19.279], [4.884, 9.774, 22.502], [10.133, 4.56, 24.466], [1.208, 9.451, 20.385], [3.128, 2.114, 24.515], [4.88, 5.486, 18.849], [3.726, 10.21, 14.968], [4.874, 4.524, 22.509], [4.878, 3.267, 24.09], [5.915, 10.251, 16.794], [6.629, 4.56, 24.46], [3.17, 6.75, 19.006], [6.517, 6.831, 19.245], [8.454, 4.187, 20.35], [3.08, 5.618, 20.768], [8.377, 7.05, 22.697], [10.13, 0.682, 22.982], [6.628, 2.12, 24.511], [1.378, 8.517, 24.086], [6.628, 0.685, 22.983], [3.131, 7.368, 24.517], [10.128, 9.811, 24.456], [8.38, 1.801, 22.695], [4.982, 7.469, 14.776], [3.274, 3.04, 20.735], [1.381, 3.266, 24.087], [1.378, 4.522, 22.506], [5.304, 4.925, 15.604], [7.726, 9.01, 16.969], [5.133, 6.509, 16.123], [3.496, 6.799, 16.78], [0.126, 2.526, 17.139], [9.894, 6.827, 18.975], [2.904, 8.152, 14.952], [3.426, 1.616, 19.261], [8.935, 6.361, 14.091], [8.093, 8.09, 18.889], [4.536, 0.571, 16.233], [2.95, 0.397, 20.661], [6.969, 7.94, 12.384], [3.352, 1.024, 17.542], [1.646, 9.174, 16.171], [8.198, 5.513, 18.903], [10.488, 2.693, 11.359], [2.369, 0.557, 13.185], [10.224, 5.542, 20.746], [9.814, 8.366, 17.116], [6.648, 1.481, 11.74], [4.84, 2.706, 18.884], [6.408, 3.544, 13.326], [8.352, 7.901, 13.47]]}, "structure_after_r2SCAN": {"cell_angstrom": [10.5, 10.5, 30.0], "elements": "O O Si O O O O O O Si Si O Si Si Si O O O Si O O O Si O O O Si Si O O Si O O O Si O Si O O Si O O O O O Si O Si O Si Si O O Si Si Si O O O O O Si O O O O Si Si O O O O Hf Hf O Hf O O Hf O Hf O O Hf Hf O Hf O Hf O O O O O O Hf O O O O O Hf O Hf O O Hf Hf O O Hf O O O O O O O O O Hf O O O O Hf O O Hf Hf Hf O O Hf O Hf Hf O O O O O Hf O O Lu V O O Lu Lu V O O V O O O O O O Lu O O O O O V", "tags": "100001000111110101000100000111101001000111011101100111001001000100101010111212121111222121222211111122111121212122212122121122121111222222221122111111111111111111111111", "positions_angstrom": [[5.166, 4.592, 10.431], [2.27, 1.735, 8.673], [4.449, 5.534, 6.475], [8.019, 7.15, 5.483], [8.524, 3.012, 6.707], [8.15, 3.599, 11.122], [5.318, 6.712, 5.734], [0.569, 9.319, 8.923], [6.514, 10.289, 7.973], [2.962, 0.777, 9.831], [0.854, 7.807, 12.436], [5.796, 8.529, 9.944], [10.289, 2.517, 12.932], [0.875, 8.666, 17.03], [6.81, 8.898, 8.79], [8.738, 2.085, 13.162], [5.598, 1.404, 6.11], [8.326, 9.047, 9.42], [6.651, 0.181, 6.375], [6.735, 7.722, 7.68], [9.37, 0.597, 8.126], [10.441, 4.07, 13.476], [8.494, 4.187, 7.82], [1.124, 5.967, 8.598], [9.398, 8.479, 7.174], [2.342, 7.92, 7.452], [1.857, 1.486, 7.085], [9.65, 3.693, 10.476], [4.5, 1.148, 10.275], [0.995, 6.563, 13.544], [7.478, 2.646, 12.295], [7.057, 4.287, 8.52], [0.284, 5.234, 15.748], [2.818, 5.676, 6.381], [5.484, 4.293, 8.865], [0.795, 1.573, 13.702], [4.62, 2.615, 6.608], [8.17, 0.663, 5.938], [8.886, 5.684, 7.404], [5.54, 8.246, 11.492], [1.511, 7.539, 18.112], [4.491, 7.012, 11.6], [1.88, 10.378, 6.853], [1.987, 8.805, 12.967], [10.407, 5.118, 10.745], [1.215, 5.901, 10.197], [4.791, 5.529, 8.07], [10.4, 5.49, 14.197], [4.281, 1.591, 12.866], [1.972, 9.331, 8.086], [1.638, 6.504, 7.132], [2.13, 0.639, 11.174], [7.952, 8.765, 14.49], [4.088, 5.412, 11.357], [9.27, 1.555, 6.803], [6.573, 7.714, 6.061], [1.114, 7.351, 10.93], [0.367, 1.914, 6.526], [4.869, 4.063, 5.875], [5.07, 9.696, 12.093], [4.868, 2.918, 8.209], [9.285, 6.987, 6.521], [3.149, 9.836, 9.078], [3.921, 4.758, 12.807], [9.59, 3.572, 8.848], [6.321, 9.27, 5.588], [5.172, 0.834, 11.708], [9.541, 9.507, 8.43], [9.809, 8.374, 12.551], [3.066, 2.214, 6.288], [2.653, 5.305, 10.603], [0.346, 6.641, 6.13], [5.016, 3.816, 19.972], [6.728, 1.141, 18.782], [10.196, -0.051, 20.399], [3.201, 0.222, 22.566], [1.794, 1.907, 18.711], [8.451, 9.314, 22.087], [4.789, 8.875, 20.08], [6.7, 6.909, 24.1], [1.376, 3.641, 16.395], [1.726, 4.685, 18.172], [8.368, 2.302, 18.41], [10.155, 1.243, 18.462], [10.2, 5.47, 22.577], [3.197, 4.096, 24.051], [8.454, 2.805, 23.674], [10.193, 7.874, 20.104], [4.952, 8.057, 23.671], [6.65, 5.191, 20.477], [1.452, 6.586, 22.285], [4.949, 1.34, 22.28], [4.951, 6.588, 22.282], [3.199, 9.346, 24.034], [0.797, 9.916, 18.103], [8.464, 9.074, 20.016], [5.159, 1.808, 15.424], [6.618, 7.954, 20.317], [4.872, 7.63, 18.508], [2.835, 3.326, 15.192], [10.199, 6.908, 24.1], [3.201, 5.469, 22.577], [3.008, 7.852, 20.154], [1.518, 3.666, 20.001], [8.459, -0.217, 18.279], [10.254, 2.634, 19.983], [6.7, 5.472, 22.574], [4.604, 3.359, 14.052], [10.205, 1.655, 24.094], [6.697, 2.673, 20.197], [8.451, 8.06, 23.672], [6.641, 6.901, 16.698], [8.456, 4.064, 22.094], [1.455, 1.34, 22.275], [1.446, 9.311, 22.087], [6.983, 0.04, 20.439], [6.703, 9.352, 24.043], [4.917, 0.046, 19.071], [4.956, 9.312, 22.088], [10.206, 4.098, 24.052], [1.302, 9.038, 19.98], [3.201, 1.652, 24.1], [4.973, 5.137, 18.432], [4.029, 9.893, 14.804], [4.946, 4.062, 22.095], [4.95, 2.805, 23.676], [6.198, 10.313, 16.837], [6.701, 4.098, 24.045], [3.252, 6.376, 18.619], [6.632, 6.452, 18.851], [8.482, 3.755, 19.919], [3.166, 5.176, 20.354], [8.449, 6.588, 22.283], [10.203, 0.22, 22.567], [6.701, 1.658, 24.096], [1.451, 8.055, 23.672], [6.701, 0.223, 22.569], [3.203, 6.906, 24.103], [10.2, 9.35, 24.042], [8.452, 1.339, 22.281], [5.14, 7.131, 14.455], [3.365, 2.609, 20.33], [1.454, 2.804, 23.673], [1.451, 4.06, 22.092], [5.443, 4.627, 15.463], [7.869, 8.791, 16.688], [5.248, 6.233, 15.85], [3.573, 6.521, 16.42], [0.132, 2.208, 16.784], [10.022, 6.392, 18.502], [3.087, 7.88, 14.623], [3.479, 1.28, 18.98], [8.938, 6.252, 13.932], [8.232, 7.685, 18.508], [4.712, 0.362, 16.058], [2.93, -0.011, 20.322], [6.979, 7.746, 12.17], [3.419, 0.676, 17.206], [1.784, 8.924, 15.788], [8.279, 5.113, 18.482], [10.518, 2.6, 11.302], [2.412, 0.441, 13.173], [10.315, 5.105, 20.317], [9.924, 8.083, 16.678], [6.708, 1.329, 11.67], [4.91, 2.34, 18.457], [6.417, 3.418, 13.189], [8.339, 7.765, 13.264]]}, "run_times": ["melt and quench of 2 cells with the learned potential PET-MAD, 64 runs (168 atoms): 2,407 to 5,410 s each on 4 vCPUs (AMD EPYC, Intel Xeon).", "r²SCAN relaxation, 128 runs (168 atoms): 108 to 1,601 s each on 16 vCPUs (AMD EPYC, Intel Xeon).", "HSE06 single point, 4 runs (168 atoms): 664 to 1,218 s each on 16 vCPUs (AMD EPYC, Intel Xeon)."]}